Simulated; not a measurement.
{"step": "Ta(CH3O)3(NH3)* → Ta(CH3O)3(NH2)* + H*", "face": "ε-TaN(10-11)", "about": "Part of a network of reactions for the thermal atomic layer deposition of TaN on itself. The slab was cut from the crystal at rev-vdW-DF2's lattice (a = 5.210, c = 2.913 Å), and is 9.2 Å thick, with its lowest 58% of atoms held and N outermost. In rev-vdW-DF2 it had the lowest surface energy of 12 endings with the film's own formula, of 4 low-index faces that aren't polar, each in its smallest cell. In rev-vdW-DF2's tests of this slab with Cl, CO and an adatom, a finer k-mesh than the energies' moved an energy of adsorption by up to 0.02 eV (0.7%), a wider cell (where the site was the same) by 0.006 eV (0.3%), and more held layers by 0.03 eV (1.1%), where the percentages are of those energies' mean size. Vibrations are taken on a rigid slab, so by the reduced mass the stretch of a bond to one of its N, other than H's, can be a quarter or more too low. The film is taken to be this form of the crystal, though it may grow in another, or be amorphous.", "method": "Plane-wave PAW DFT in our DFT code. rev-vdW-DF2 made the structures and vibrations, from starts that learned potentials proposed, and r²SCAN+rVV10, optB88-vdW and RPBE are single points on those structures. optB88-vdW is close kin to rev-vdW-DF2, so their agreement shows little, and RPBE has no dispersion, so it binds large fragments too weakly. A star marks what is adsorbed. Each fragment is alone in its cell on a clean face, where a film that grows is crowded and rough. Energies are electronic, with no zero-point energy unless they say so. The slab is Ta48N48, with its lowest 56 atoms held, in a cell of 1.12 nm² by 27.5 Å, with a dipole correction. Its k-mesh is 2×2 shifted for structures and 3×3 shifted for energies, which are extrapolated from a Gaussian smearing of 0.2 eV. Each energy had a search for lower electronic states. rev-vdW-DF2's also tested for a magnet, and the other methods have spin only where it found one. Wavenumbers are with the slab held still, so by the reduced mass the stretch of a bond to one of its atoms is too low, by up to about half where that atom is much the lighter. Reactants and products are each at their lowest found, and apart, from runs that aren't among those timed here. Atoms count as bonded within 1.22 times the sum of their covalent radii plus 0.1 Å, and hollows of different stacking aren't told apart.", "search": "The learned potential PET-MAD began 18 scans and 40 guesses with the bonds half made, and refined the lowest, which it also tried at 24 other places. Another learned potential climbed from 32 copies of the lowest tops. DFT tried 3 of the lowest paths, and a lower one may exist. Moves between sites and conformers are taken to be faster than the step. One calculator jumped between all these structures, which is the likely cause of any warning on its trajectory's energy.", "known_errors": ["Against 15 barriers of small molecules on Ru, Rh, Ir and NiAl, derived from measurements (three are those of functionals that match molecular beams, one of them RPBE), the mean absolute error was 0.41 eV (46% of the mean size) in rev-vdW-DF2, 0.50 (55%) in r²SCAN+rVV10, 0.35 (39%) in optB88-vdW and 0.16 (18%) in RPBE. On average rev-vdW-DF2 put the 7 from the gas 0.56 eV (77%) too low, the 5 splittings on the surface 0.29 eV (31%) too low and the 3 recombinations 0.28 eV (22%) too high. In rev-vdW-DF2, 29 differences between them of over 0.2 eV (0.87 on average) were 58% off, and 86% had the right sign. So rev-vdW-DF2 missed our pass mark (0.2 eV and 25%, with differences under 50% off and 85% right in sign). RPBE met it. Trends between faces are barely tested. No measured case had a halogen, a precursor or a large ligand, or was on Mo or a silicide.", "In all 26 whole reactions that were checked against tabulated enthalpies (of metal halides, carbonyls and RuO₄), all four methods put the way from the gaseous precursor to the film too far uphill, by a mean 1.6 to 1.9 eV a molecule (47% to 57% of the mean size). Their spread doesn't show this error, and how it's shared among the steps is unknown.", "A random 162 steps were searched again on PET-MAD alone, about three times as hard and from another seed. In rev-vdW-DF2 its top was over 0.1 eV lower (about 14% of a typical barrier) in 24, and that much higher in 11. Only 10 of the lower ones were converged saddles that lead to the products, and those were at most 0.5 eV lower.", "As a test of the program alone, VASP made r²SCAN+rVV10 single points on the same structures for 1099 steps of smaller fragments without spin. Its barriers differed from our DFT code's by a mean 0.004 eV (0.6% of their mean size), and by at most 0.03."], "outcome": "The top is a saddle that was converged on DFT's forces, with a negative curvature along its mode. DFT relaxations from its two sides gave the structures before and after it. Those could stop at 0.05 eV/Å, so either may be a shelf and no true minimum.", "top_above_the_reactants_eV": {"rev-vdW-DF2": 0.44, "r²SCAN+rVV10": 0.47, "optB88-vdW": 0.44, "RPBE": 0.05, "range": "0.42 eV, 120% of their mean size (0.03 eV without RPBE)"}, "reaction_energy_eV": {"rev-vdW-DF2": -1.69, "r²SCAN+rVV10": -1.83, "optB88-vdW": -1.72, "RPBE": -1.89, "range": "0.20 eV, 11% of their mean size (0.14 eV without RPBE)", "signs": "agree"}, "rates": {"about": "By transition-state theory, at kT/h over the highest in free energy of the top and the two sides, with no tunnelling, diffusion or count of equivalent paths. Where two fragments meet, a constant is per site, and is to be multiplied by both coverages. The adsorbate's atoms vibrate harmonically on a rigid slab, with imaginary modes and those under 50 cm⁻¹ raised to that, which understates the entropy of what is loosely bound.", "°C": [200, 300, 400], "forward": {"rev-vdW-DF2_zero_point_change_to_the_top_eV": -0.18, "rev-vdW-DF2_prefactor_over_the_top_at_300_°C_per_s": "7.1e+13", "log10_rate_constant_per_s": {"rev-vdW-DF2": [11.0, 11.6, 12.0], "r²SCAN+rVV10": [10.7, 11.3, 11.8], "optB88-vdW": [11.0, 11.6, 12.0], "RPBE": [13.0, 13.1, 13.1], "range": [2.3, 1.8, 1.3], "range_without_RPBE": [0.3, 0.3, 0.2]}}, "backward": {"rev-vdW-DF2_zero_point_change_to_the_top_eV": -0.06, "rev-vdW-DF2_prefactor_over_the_top_at_300_°C_per_s": "4.3e+13", "log10_rate_constant_per_s": {"rev-vdW-DF2": [-8.5, -4.6, -1.8], "r²SCAN+rVV10": [-10.3, -6.1, -3.1], "optB88-vdW": [-8.9, -4.9, -2.0], "RPBE": [-8.7, -4.8, -2.1], "range": [1.8, 1.5, 1.3], "range_without_RPBE": [1.8, 1.5, 1.3]}}}, "in_rev-vdW-DF2": {"apart": {"Ta(CH3O)3(NH3)*": "Ta to 1 N and 4 Ta; O to 1 Ta (×3)", "Ta(CH3O)3(NH2)*": "Ta to 1 N and 4 Ta; O to 1 Ta (×2); N to 1 Ta", "H*": "H to 2 Ta"}, "along_the_path": {"before": {"eV_against_the_top_on_the_structures_mesh": -0.41, "parting_N17–H19_Å": 1.03, "bonded": "Ta to 1 N and 4 Ta; O to 1 Ta (×2)"}, "top": {"eV_against_the_top_on_the_structures_mesh": 0.0, "parting_N17–H19_Å": 1.35, "bonded": "Ta to 4 Ta; O to 1 Ta (×2); H to 1 N"}, "after": {"eV_against_the_top_on_the_structures_mesh": -0.25, "parting_N17–H19_Å": 2.03, "bonded": "Ta to 4 Ta; O to 1 Ta (×2); H to 1 N"}}, "at_the_top": {"bonds_to_the_slab_Å": {"Ta1–Ta(s)": [2.88, 3.03, 3.17, 3.28], "O6–Ta(s)": [2.09], "O11–Ta(s)": [2.12], "H19–N(s)": [1.26]}, "own_bonds_Å": {"Ta1–O6": 2.08, "C2–O6": 1.43, "Ta1–O11": 2.12, "C7–O11": 1.44, "Ta1–O16": 1.9, "C12–O16": 1.41, "Ta1–N17": 2.16, "N17–H19": 1.35}, "bader_charge_e": -0.21, "bader_charges_e": {"Ta1": 1.66, "C2": 0.49, "O6": -1.18, "C7": 0.47, "O11": -1.19, "C12": 0.52, "O16": -1.11, "N17": -1.2}, "work_function_eV": {"clean": 4.28, "with_it": 3.13}, "d_band_centre_of_the_bonded_atoms_when_clean_eV": 0.9, "largest_move_of_a_slab_atom_Å": 0.21, "wavenumbers_cm-1": "1175i 55 64 73 75 95 95 108 118 133 139 157 160 185 203 221 243 265 340 364 379 412 458 467 484 512 623 672 996 1016 1076 1124 1128 1132 1133 1152 1155 1315 1333 1411 1416 1420 1424 1425 1427 1430 1438 1440 1498 2910 2919 2920 2979 2989 2990 2997 2997 3002 3348 3437", "structure_Å": "Ta1 0.00 0.00 1.44; C2 0.54 2.88 2.73; H3 0.10 3.88 2.62; H4 0.19 2.43 3.67; H5 1.63 2.97 2.73; O6 0.12 2.06 1.63; C7 -0.90 -2.86 2.48; H8 -0.86 -2.38 3.48; H9 -0.52 -3.89 2.54; H10 -1.95 -2.87 2.13; O11 -0.09 -2.11 1.56; C12 -2.54 0.94 3.03; H13 -2.42 1.96 2.62; H14 -2.54 0.98 4.14; H15 -3.51 0.56 2.68; O16 -1.51 0.09 2.59; N17 2.04 -0.24 2.11; H18 2.17 -0.63 3.05; H19 2.27 -1.13 1.12; H20 2.74 0.50 1.96; Ta(s) 1.64 -0.12 -1.26; Ta(s) -1.76 -0.13 -0.84; Ta(s) 0.33 -2.66 -0.45; Ta(s) 0.34 2.37 -0.42; N(s) 2.15 -1.74 0.02"}}, "run_times": ["a search for a fragment's poses with the learned potential PET-MAD (116 atoms): 1,242 s on 16 vCPUs (AMD EPYC).", "a search for a step's saddles with the learned potential PET-MAD (116 atoms): 895 s on 16 vCPUs (Intel Xeon).", "rev-vdW-DF2 search for a saddle and its ends in our DFT code, with the learned potential PET-MAD choosing the steps (116 atoms): 3,668 s on 16 vCPUs (Intel Xeon).", "rev-vdW-DF2 relaxation of a slab in our DFT code (96 atoms): 72 s on 16 vCPUs (AMD EPYC).", "rev-vdW-DF2 single point on a slab in our DFT code, with a search for lower electronic states, 3 runs (96 to 116 atoms): 88 to 1,289 s each on 16 vCPUs (AMD EPYC, Intel Xeon).", "r²SCAN+rVV10 single point on a slab in our DFT code, with a search for lower electronic states, 2 runs (96 to 116 atoms): 280 to 390 s each on 16 vCPUs (AMD EPYC, Intel Xeon).", "optB88-vdW single point on a slab in our DFT code, with a search for lower electronic states, 2 runs (96 to 116 atoms): 127 to 577 s each on 16 vCPUs (Intel Xeon).", "RPBE single point on a slab in our DFT code, with a search for lower electronic states, 2 runs (96 to 116 atoms): 103 to 154 s each on 16 vCPUs (Intel Xeon).", "searches for saddles and their ends with a learned potential, and not DFT (116 atoms): 35 s on one shared H100.", "rev-vdW-DF2 force constants of an adsorbate by finite differences in our DFT code, 4 runs (116 atoms): 1,030 to 1,813 s each on 16 vCPUs (AMD EPYC, Intel Xeon)."]}